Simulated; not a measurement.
{"formula": "V2IrSi", "space_group": "Immm", "property": "plasma frequency and Fermi velocity", "method": {"name": "r²SCAN", "program": "The DFT code and BoltzTraP2 26.3.1", "known_error": "In our tests on 28 metals, its plasma frequencies missed the measured ones by 13% in the median and were mostly too high, most of all in the magnets Fe and FeSn, at 1.7 and 2.6 times the measured."}, "notes": ["BoltzTraP2 interpolated the bands from 1571 irreducible k-points. The sums over the Fermi surface are at 300 K, without spin–orbit coupling. The plasma frequency is Drude's, unscreened. All electrons are taken to have one mean free path λ, which isn't calculated. Correlations that make electrons heavier are left out."], "structure": {"cell": {"a": 3.013, "b": 4.006, "c": 8.508}, "sites": [["V", "4i", 0, 0, 0.2523], ["Ir", "2b", 0, 0.5, 0.5], ["Si", "2d", 0.5, 0, 0.5]], "relaxed_in": "r²SCAN", "starting_structure": "a calculated one from the Alexandria database"}, "values": {"plasma_frequency_eV": 4.83, "rms_fermi_velocity_1e5_m_per_s": 4.67, "resistivity_times_mean_free_path_1e-16_ohm_m2": 10.7, "lowest_plasma_frequency_eV": 3.04, "highest_plasma_frequency_eV": 5.82, "resistivity_times_mean_free_path_along_best_axis_1e-16_ohm_m2": 7.84, "resistivity_times_mean_free_path_along_worst_axis_1e-16_ohm_m2": 27.7}, "ground_state": {"method": "r²SCAN", "program": "dft", "energy_above_hull_meV_per_atom": 100, "magnetic_order": "none"}, "notes_on_the_results": {"notes": ["The plasma frequency is 5.82 eV along b, 5.18 along a and 3.04 along c, with a root mean square of 4.83. On their own k-mesh, these sums have 0.53 states per eV and atom at the Fermi level.", "The resistivity times λ is 7.84 × 10⁻¹⁶ Ω m² along b, 8.65 along a and 27.7 along c, with a harmonic mean of 10.7."]}, "run_times": {"this_property": ["r²SCAN single point with band energies, 4 runs (4 atoms, 960 k-points): from 10 s (bands at 645 k-points) to 13 s (bands at 320 k-points) on 4 vCPUs (AMD EPYC), summing to 48 s.", "r²SCAN single point with band energies (4 atoms, 960 k-points, bands at 1,571 k-points): 8 s on 16 vCPUs (AMD EPYC).", "BoltzTraP2, band interpolation and Boltzmann transport, 3 runs (4 atoms, 3 bands): from 9 s (645 irreducible k-points) to 25 s (1,571 irreducible k-points) on 4 vCPUs (AMD EPYC), summing to 44 s.", "Together these used 8.3 vCPU-minutes."]}}